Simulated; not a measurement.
{"material": "anatase TiO₂ with 1 Mg for Ti and 1 interstitial Mg in 16 formula units, in the lowest arrangement found, stress-free", "wanted": "its permittivity, soft modes and gap, as a capacitor's dielectric", "series": ["anatase TiO₂ with 1 Mg for Ti in 16 formula units, made neutral, in the lowest arrangement found, stress-free: what makes it neutral changes", "anatase TiO₂ with n times 1 Mg for Ti and 1 interstitial Mg, in the lowest arrangement found, stress-free: the share changes", "anatase TiO₂ with 1 M for Ti and 1 interstitial M in 16 formula units, in the lowest arrangement found, stress-free: M changes"], "method": "Plane-wave PAW DFT in VASP 6.6.1 (a patched build, r10), at 0 K and without spin, in a neutral periodic cell, Ti₁₅Mg₂O₃₂. It has a cutoff of 600 eV, mostly the GW potentials, a correction for Pulay stress, and 4 k-points, moved a quarter of a step off Γ. The learned potential PET-MAD relaxed all 6 distinct arrangements of the added and missing atoms. It then searched for distortions from 190 shaken starts, and PBEsol relaxed its lowest 6 minima and went on from the lowest. The arrangements had two searches, of which the second and longer favoured symmetric ones, and replaced the first only if PBEsol put it 3 meV per formula unit lower. Each functional relaxed the atoms and the lattice itself, and went on downhill wherever a vibration at Γ was unstable, alone or with a strain, whose stiffness was taken from the learned potential. So only distortions with this cell's period were tried. Force constants are by central differences: along all 144 directions in PBEsol, and along the soft and polar ones (20 in r²SCAN+rVV10 and 21 in the LDA) in the others, with PBEsol's between the rest. Optical permittivities and Born charges are by perturbation theory, which VASP doesn't have for meta-GGAs. So each permittivity that is labelled r²SCAN+rVV10 has that functional's structure and forces, but PBEsol's optical part and Born charges on that structure. For fields of 1 MV/cm, the atoms are relaxed at fixed strain under the field's forces on their zero-field Born charges, with the symmetry that the field leaves. Gaps are on a finer mesh through Γ. A hybrid's is for the r²SCAN+rVV10 structure, as PBEsol's gap there plus the hybrid's change from it on a coarse mesh. The dielectric-dependent hybrid is PBE0 with its share of exact exchange set to 1 over PBEsol's mean optical permittivity there.", "definitions": "Permittivities are relative and at fixed strain, for one domain with classical ions at 0 K, and have no part from moving walls, hopping defects or carriers. a, b and c are the conventional axes of the ideal anatase structure, as this cell deforms them. Where it shears them, values along a, b and c are along the three perpendicular directions that lie nearest to them. A mean is a third of the trace. A numerical range is for every force constant being 0.1 eV/Å² stiffer or softer, and a permittivity is given as over a value where a direction that carries a dipole is too flat to resolve. The permittivity between two fields is the change in electric displacement over the change in field, each applied to the relaxed cell. An axis's soft mode is the lowest transverse vibration that gives at least a tenth of the ions' permittivity along it, or else the one that gives most. Where several give about a tenth, a slight change in the forces can change which that is. A negative frequency is an imaginary one. A polar distortion is one that allows a polarisation which the ions on their ideal sites wouldn't, and may be only a dopant's off-centring. Shifts are from the nearest ideal sites, less the anions' mean shift. Their polarisation has no part from the electrons, and includes that of the atoms that move around a dopant or vacancy, which isn't ferroelectricity. Space groups hold within 0.012 Å, and coordinations are Hoppe's effective ones. A cell's framework is the bonds of the cations on Ti's sites, up to 1.3 times each one's mean length. The cell counts as its phase while it keeps most of the ideal framework's bonds, gains few others, and keeps roughly its shape, so it may be tilted, distorted, or rebuilt around a dopant.", "known_errors": ["Against measurements, where the first method is judged by marks that were set beforehand. In these checks alone, a cell with any polar distortion counts as having a 1/ε of 0, since none of the measured crystals is ferroelectric.", "1/ε of rutile, anatase, SnO₂ and GeO₂ at room temperature, in r²SCAN+rVV10, PBEsol and the LDA: 7 values are off by a mean 27%, 31% and 21%, or with signs −23%, −31% and −19% (mark 20%). That misses.", "1/ε of rutile, titanates and BaZrO₃ under 50 K, in r²SCAN+rVV10, PBEsol and the LDA: 6 values are off by a mean 32%, 49% and 31%, or with signs −27%, −49% and −2.7% (mark 20%). That misses.", "1/ε between undoped oxides or their axes, in r²SCAN+rVV10, PBEsol and the LDA: 20 changes are off by 23%, 24% and 26% of their mean size (mark 50%); the sign is right in 20, 20 and 20 of 20 (mark 80%). That passes. Scored again afterwards, with each polar cell's own permittivity: 20 changes are off by 24%, 26% and 26% of their mean size; the sign is right in 20, 19 and 20 of 20.", "1/ε with doping or alloying, in rutile, perovskites and MgO, where Al in rutile has only a sign, in r²SCAN+rVV10, PBEsol and the LDA: 7 changes are off by 132%, 122% and 136% of their mean size (mark 50%); the sign is right in 8, 5 and 7 of 10 (mark 80%). That misses. Scored again afterwards, with each polar cell's own permittivity: 7 changes are off by 62%, 72% and 63% of their mean size; the sign is right in 8, 6 and 7 of 10.", "SrTiO₃'s permittivity between ±1 MV/cm at room temperature, from a fit that is probably extrapolated, and which of two directions in rutile a field lowers more, in r²SCAN+rVV10, PBEsol and the LDA: 1 value is off by 39%, 54% and 17%, or with signs 39%, 54% and 17% (mark 30%); the sign is right in 1, 1 and 1 of 1 (mark 100%). That misses.", "Undoped oxides' soft modes at room temperature, in r²SCAN+rVV10, PBEsol and the LDA: 11 values are off by a mean 17%, 27% and 15%, or with signs −14%, −27% and −9% (mark 15%). That misses.", "Undoped oxides' lattice constants at room temperature, in r²SCAN+rVV10, PBEsol and the LDA: 12 values are off by a mean 0.2%, 0.3% and 1.2%, or with signs −0.2%, −0.3% and −1.2% (mark 0.5%). That passes.", "Undoped oxides' optical permittivity, which for the first method is PBEsol's on its structure, in r²SCAN+rVV10, PBEsol and the LDA: 7 values are off by a mean 15%, 16% and 15%, or with signs 15%, 16% and 15% (mark 10%). That misses.", "Undoped oxides' gaps, mostly optical ones, in HSE06, the dielectric-dependent hybrid, r²SCAN+rVV10, PBEsol and the LDA: 18 values are off by a mean 8%, 6%, 29%, 42% and 40%, or with signs −2.6%, 3.0%, −29%, −42% and −40% (mark 10%); 11 changes are off by 38%, 20%, 38%, 48% and 43% of their mean size (mark 50%); the sign is right in 10, 11, 10, 9 and 10 of 11 (mark 80%). That passes.", "A ferroelectric cell's permittivity is that of one frozen domain. So a dopant or strain that makes it more polar can lower it here, and yet raise it at room temperature, by bringing the Curie point nearer. No such permittivity has a check against measurements.", "A finer k-mesh moved a soft mode's force constant by up to 0.1 eV/Å² in rutile, anatase and SrTiO₃, which is about 3% of a permittivity of 100, and 30% of one of 1,000. Equivalent axes can differ by as much. Four cases were repeated whole on finer meshes, which moved their gaps by under 1%.", "In the first 63 repeats in Quantum ESPRESSO, with other potentials, PBEsol's 1/ε differed by a median 3%. Soft crystals differed more: KTaO₃'s permittivity was about 330 here and 2,500 there, and BaO's 109 and 75.", "A doped cell is one arrangement, and not an average over them. So the arrangement, and the cell's shape, can decide the sign of a change, and of a trend with the share.", "The learned potential slightly favours polar forms. Of the first 135 cells that were searched again from another seed, two ended lower, by 1 and 4 meV per formula unit. "], "doubts": ["Some of these results are doubtful; see the notes after them."], "mean_static_permittivity": {"r²SCAN+rVV10": 59.8, "LDA": 52.7}, "optical_permittivity_along_a_b_c": {"LDA": [6.38, 6.54, 5.93]}, "its_share_of_the_ions'_permittivity": {"r²SCAN+rVV10": [0.13, 0.2, 0.63], "LDA": [0.19, 0.12, 0.6]}, "gap_eV": {"r²SCAN+rVV10": 2.38, "LDA": 1.95, "HSE06": 3.53, "dielectric-dependent hybrid": 3.44}, "dielectric-dependent_hybrid's_share_of_exact_exchange": 0.16, "space_group": {"r²SCAN+rVV10": "Pmm2, with a polar distortion", "PBEsol": "Pmm2, with a polar distortion", "LDA": "Pmm2, with a polar distortion"}, "a_b_c_A": {"r²SCAN+rVV10": [3.834, 3.808, 9.429], "LDA": [3.802, 3.776, 9.353]}, "angles_deg": {"r²SCAN+rVV10": [90.0, 90.0, 90.0], "LDA": [90.0, 90.0, 90.0]}, "volume_per_formula_unit_A3": {"r²SCAN+rVV10": 34.42, "LDA": 33.57}, "mean_polar_shift_of_Ti_along_a_b_c_A": {"r²SCAN+rVV10": [0.0, 0.0, 0.004], "LDA": [0.0, 0.0, 0.004]}, "polarisation_of_the_ions'_shifts_by_formal_charges_uC_per_cm2": {"r²SCAN+rVV10": 2.9, "LDA": 2.8}, "what_explains_them_in_r²SCAN+rVV10": {"by_element": {"Mg": {"mean_bond_A": 1.998, "shortest_bond_A": 1.932, "coordination": 5.2, "largest_shift_A": 0.35}, "Ti": {"mean_bond_A": 1.946, "shortest_bond_A": 1.836, "coordination": 5.8, "largest_shift_A": 0.1}, "O": {"largest_shift_A": 0.34}}, "framework's_bonds": {"ideal": 96, "lost": 0, "new": 0}, "valence_edge": {"over_the_mean_potential_at_the_oxygen_cores_eV": 122.41, "elements'_shares": {"O": 0.97}}, "conduction_edge": {"over_the_mean_potential_at_the_oxygen_cores_eV": 124.79, "elements'_shares": {"Ti": 0.96}}}, "changes": {"from": "anatase TiO₂, stress-free", "1000 over the mean static permittivity": {"r²SCAN+rVV10": -4.3, "LDA": -3.4, "methods_agree_on_the_sign": "yes"}, "the permittivity between fields of ±1 MV/cm along the most polarisable axis": {"r²SCAN+rVV10": 17.1, "LDA": 13.2, "methods_agree_on_the_sign": "yes"}, "the gap, in eV": {"r²SCAN+rVV10": -0.17, "LDA": -0.16, "HSE06": -0.16, "dielectric-dependent hybrid": -0.06, "methods_agree_on_the_sign": "yes"}}, "r²SCAN+rVV10_structure": {"cell_A": [[7.669, 0.0, 0.0], [0.0, 7.615, 0.0], [0.0, 0.0, 9.429]], "fractional_positions": {"Mg": "0.0000 0.0000 0.0002; 0.0000 0.0000 0.5362", "Ti": "0.2592 0.2586 0.4975; 0.0000 0.2470 0.2438; 0.2541 0.0000 0.7582; 0.0000 0.5000 0.0066; 0.2592 0.7414 0.4975; 0.0000 0.7530 0.2438; 0.2473 0.5000 0.7551; 0.5000 0.0000 0.9963; 0.7408 0.2586 0.4975; 0.5000 0.2502 0.2445; 0.7459 0.0000 0.7582; 0.5000 0.5000 0.9968; 0.7408 0.7414 0.4975; 0.5000 0.7498 0.2445; 0.7527 0.5000 0.7551", "O": "0.0000 0.0000 0.2296; 0.2551 0.2520 0.7072; 0.0000 0.2407 0.4670; 0.2552 0.0000 0.9530; 0.2520 0.0000 0.5340; 0.0000 0.2557 0.0466; 0.2525 0.2541 0.2913; 0.0000 0.0000 0.7554; 0.0000 0.5000 0.2173; 0.2551 0.7480 0.7072; 0.0000 0.7593 0.4670; 0.2503 0.5000 0.9597; 0.2470 0.5000 0.5384; 0.0000 0.7443 0.0466; 0.2525 0.7459 0.2913; 0.0000 0.5000 0.7919; 0.5000 0.0000 0.2070; 0.7449 0.2520 0.7072; 0.5000 0.2539 0.4592; 0.7448 0.0000 0.9530; 0.7480 0.0000 0.5340; 0.5000 0.2502 0.0387; 0.7475 0.2541 0.2913; 0.5000 0.0000 0.7837; 0.5000 0.5000 0.2070; 0.7449 0.7480 0.7072; 0.5000 0.7461 0.4592; 0.7497 0.5000 0.9597; 0.7530 0.5000 0.5384; 0.5000 0.7498 0.0387; 0.7475 0.7459 0.2913; 0.5000 0.5000 0.7914"}}, "notes_on_the_results": {"doubts": ["In r²SCAN+rVV10, PBEsol and the LDA the cell is polar, so its permittivity may be a frozen ferroelectric's, and far from that at room temperature."]}, "run_times": ["a search with the learned potential PET-MAD (49 atoms): 343 s on 16 vCPUs (AMD EPYC).", "a search with the learned potential PET-MAD (49 atoms): 379 s on 32 vCPUs (AMD EPYC).", "PBEsol relaxation in VASP, 8 runs (49 atoms): 175 to 1,232 s each on 32 vCPUs (AMD EPYC, Intel Xeon).", "PBEsol forces on displaced atoms in VASP, 4 runs (49 atoms): 1,983 to 2,372 s each on 32 vCPUs (AMD EPYC).", "r²SCAN+rVV10 relaxation in VASP (49 atoms): 1,526 s on 32 vCPUs (AMD EPYC).", "PBEsol permittivity and Born charges by perturbation theory in VASP, 2 runs (49 atoms): 1,270 to 2,052 s each on 32 vCPUs (AMD EPYC, Intel Xeon).", "r²SCAN+rVV10 forces on displaced atoms in VASP, 3 runs (49 atoms): 962 to 1,761 s each on 32 vCPUs (AMD EPYC).", "r²SCAN+rVV10 relaxation under constant forces in VASP, 2 runs (49 atoms): 954 to 1,349 s each on 32 vCPUs (AMD EPYC).", "r²SCAN+rVV10 levels on a fine mesh in VASP (49 atoms): 1,780 s on 32 vCPUs (AMD EPYC).", "PBEsol relaxation under constant forces in VASP (49 atoms): 512 s on 32 vCPUs (AMD EPYC).", "PBEsol levels on a fine mesh in VASP, 2 runs (49 atoms): 976 to 1,261 s each on 32 vCPUs (AMD EPYC).", "LDA relaxation in VASP (49 atoms): 320 s on 32 vCPUs (AMD EPYC).", "LDA forces on displaced atoms in VASP, 2 runs (49 atoms): 233 to 1,352 s each on 32 vCPUs (AMD EPYC).", "LDA permittivity and Born charges by perturbation theory in VASP (49 atoms): 1,744 s on 32 vCPUs (Intel Xeon).", "LDA relaxation under constant forces in VASP (49 atoms): 488 s on 32 vCPUs (AMD EPYC).", "LDA levels on a fine mesh in VASP (49 atoms): 927 s on 32 vCPUs (Intel Xeon).", "HSE06 single point in VASP (49 atoms): 1,160 s on 32 vCPUs (Intel Xeon).", "dielectric-dependent hybrid single point in VASP (49 atoms): 1,355 s on 32 vCPUs (AMD EPYC)."]}